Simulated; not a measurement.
{"formula": "CoIr2", "space_group": "Immm", "property": "optical response and colour of a metal", "method": {"name": "r²SCAN", "program": "dft", "known_error": "In our tests on 21 metals, its reflectance near 633 nm missed the measured one by 4 percentage points in the median, but by 19 to 28 in copper, TiN and AuAl₂, and in an earlier test by 38 in VN."}, "notes": ["The spectrum is that of independent particles, without local fields or spin–orbit coupling. The free electrons' damping isn't calculated, but taken as 0.1 eV. The transitions between bands are smeared by 0.1 eV, and their lifetimes, which would smooth peaks and dips, are left out.", "A reflectance is a flat surface's at normal incidence, and the colour is that of its mirror reflection in daylight. They and ε are means over polarisations. The film is free-standing and has that mean ε, and the sunlight is AM1.5G. The sphere is far smaller than the wavelength, and a value for a range is a mean over photon energy.", "These are the figures of the magnetic order that is given, and can change much with that order. The plasma energy and colour can be far off if the moments are false.", "The lowest plasmon is taken as the first energy at which ε₁ rises through zero with an ε₂ under 2, or under 5 if that zero is sharp.", "The remaining notes are on the crystal's structure and ground state.", "r²SCAN puts the magnetic metals Cr, Fe and Co too low in energy beside many of their compounds, so one that has been made can seem unstable, most of all where that element is among its competing phases.", "r²SCAN can give a metal moments that are too large, or that the real one lacks, and can choose the wrong order."], "caution": "The crystal's structure or ground state is in some doubt; see the notes after the results.", "values": {"unscreened_plasma_energy_of_free_electrons_eV": 6.65, "least_unscreened_plasma_energy_over_polarisations_eV": 5.97, "polarisation_of_plasmon_and_onset": "along a", "lowest_plasmon_eV": null, "interband_onset_eV": null, "reflectance_percent": {"450 nm": 71, "550 nm": 70, "633 nm": 69, "650 nm": 69}, "permittivity_at_633_nm": {"ε1": -11, "ε2": 41}, "interband_ε2": {"0.5 eV": 114, "0.75 eV": 84, "1 eV": 66, "1.25 eV": 50, "1.5 eV": 44, "2 eV": 40, "3 eV": 19, "5 eV": 7.5}, "plasmonic_quality_−ε1/ε2_at_633_nm": 0.27, "colour_CIELAB": {"L*": 87, "a*": 0, "b*": -1, "C*": 1}, "sunlight_absorbed_by_an_opaque_piece_percent": 27, "daylight_through_a_10_nm_film_percent": 9, "width_of_hyperbolic_range_eV": 0.0, "absorption_of_a_small_sphere_in_water_um2_per_um3": {"400 to 700 nm": 7.7, "700 to 1350 nm": 2.7}, "mean_interband_ε2_from_800_to_2500_nm": 68}, "structure": {"cell": {"a": 2.68, "b": 3.721, "c": 7.92}, "sites": [["Co", "2a", 0, 0, 0], ["Ir", "4i", 0, 0, 0.3352]], "relaxed_in": "r²SCAN", "starting_structure": "a calculated one from the Alexandria database"}, "ground_state": {"method": "r²SCAN", "program": "dft", "energy_above_hull_meV_per_atom": 47, "magnetic_order": "ferromagnetic", "kind_of_order_is_decided_in_this_method": false}, "notes_on_the_results": {"notes": ["The free electrons' plasma energy is 6.65 eV (7.4 along a, 6.5 along b and 6.0 along c). The plasmon is given for light polarised along a, where the crystal conducts best. That polarisation's ε₁ first rises through zero at 8.27 eV, but with an ε₂ of 3.4 that is too damped to count as a plasmon. With such a loss a zero counts only if its width is under a fifth of its energy, and this one's width is 4.20 eV. That polarisation has no plasmon up to 24 eV.", "For light polarised along a, the ε₂ of the transitions between bands is already over 1 at 0.3 eV, the lowest energy that is looked at, so no onset is given.", "At 633 nm, depending on the polarisation, it reflects 72% along a, 69% along b and 67% along c, a contrast of 5 points.", "The absorption of a small sphere of it in water has no strong, clear peak between 0.5 and 5 eV, but rises to 54 μm² per μm³ by 5 eV. The sphere's plasmon needs ε₁ near −3.5 and a small ε₂.", "The remaining notes are on the crystal's structure and ground state.", "The magnetic order is undecided, since the lowest states are too close to rank with confidence."]}, "run_times": {"this_property": ["r²SCAN single point with independent-particle optics (3 atoms, 5,184 k-points, 29 empty bands, spin-polarised): 27 min on 4 vCPUs (AMD EPYC)."]}}